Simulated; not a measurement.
{"formula": "C16H13NO4S", "space_group": "P-1", "property": "Bader charges", "method": {"name": "r²SCAN+rVV10, with Bader's analysis of the density", "program": "our DFT code", "known_error": "In our tests on over 100 crystals, our DFT code's and VASP's mean charges of an element differed by 0.01 e in the median, and by about 0.3 e at most, in perchlorates, where our DFT code's match a calculation with all the electrons."}, "notes": ["Sites are numbered by element in the order of the structure's list, and are given only where an element's atoms differ by 0.05 e or more.", "A Bader charge is not an oxidation state: in a salt it's usually smaller, and in an alloy it also counts how the atoms share the space.", "Our own script averages the atoms' charges, and gives any maximum of the density on a bond between two like atoms of a non-metal or metalloid to those atoms.", "The remaining notes are on the crystal's structure and ground state.", "In a crystal of molecules, the gap in r²SCAN+rVV10 was typically 35 to 45% narrower than by G₀W₀ in our tests."], "values": {"mean_charges_e": {"C": 0.13, "H": 0.11, "O": -1.29, "N": -1.44, "S": 3.14}, "charges_of_unlike_sites_e": {"C1": 0.38, "C2": 0.5, "C3": 0.0, "C4": 0.02, "C5": 1.49, "C6": 0.02, "C7": -0.01, "C8": -0.01, "C9": 0.0, "C10": -0.01, "C11": -0.02, "C12": -0.22, "C13": -0.04, "C14": -0.02, "C15": -0.01, "C16": -0.02, "H1": 0.5, "H2": 0.08, "H3": 0.08, "H4": 0.07, "H5": 0.1, "H6": 0.07, "H7": 0.08, "H8": 0.09, "H9": 0.04, "H10": 0.05, "H11": 0.1, "H12": 0.05, "H13": 0.08, "O1": -1.16, "O2": -1.23, "O3": -1.4, "O4": -1.38}, "mean_basin_volumes_Å3": {"C": 10.1, "H": 6.4, "O": 17.3, "N": 13.8, "S": 5.6}}, "structure": {"cell": {"a": 7.878, "b": 8.075, "c": 11.29, "alpha": 81.64, "beta": 86.56, "gamma": 70.79}, "sites": [["C", "2i", 0.0279, 0.0933, 0.2774], ["C", "2i", 0.0237, 0.7769, 0.541], ["C", "2i", 0.0864, 0.3543, 0.6423], ["C", "2i", 0.0885, 0.8401, 0.6305], ["C", "2i", 0.0947, 0.6487, 0.3579], ["C", "2i", 0.1543, 0.2231, 0.4598], ["C", "2i", 0.1844, 0.601, 0.9986], ["C", "2i", 0.2074, 0.0897, 0.2763], ["C", "2i", 0.2086, 0.295, 0.5548], ["C", "2i", 0.2232, 0.4198, 0.0273], ["C", "2i", 0.2682, 0.1542, 0.3658], ["C", "2i", 0.2785, 0.6642, 0.9044], ["C", "2i", 0.3529, 0.3045, 0.9621], ["C", "2i", 0.3938, 0.3061, 0.5544], ["C", "2i", 0.4098, 0.5508, 0.8389], ["C", "2i", 0.4463, 0.3697, 0.8687], ["H", "2i", 0.0663, -0.0084, 0.1174], ["H", "2i", 0.0859, 0.691, 0.0507], ["H", "2i", 0.1203, 0.4088, 0.7163], ["H", "2i", 0.1543, 0.3693, 0.1025], ["H", "2i", 0.2261, 0.8398, 0.6254], ["H", "2i", 0.2975, 0.0382, 0.2041], ["H", "2i", 0.383, 0.1631, 0.9854], ["H", "2i", 0.4061, 0.1531, 0.3618], ["H", "2i", 0.4113, 0.3725, 0.6277], ["H", "2i", 0.4212, 0.379, 0.47], ["H", "2i", 0.4867, 0.6018, 0.7691], ["H", "2i", 0.4949, 0.1743, 0.5629], ["H", "2i", 0.4482, 0.719, 0.18], ["O", "2i", 0.1428, 0.7148, 0.4531], ["O", "2i", 0.2121, 0.5972, 0.2843], ["O", "2i", 0.212, 0.9699, 0.9819], ["O", "2i", 0.3577, 0.9294, 0.7824], ["N", "2i", 0.0272, 0.9736, 0.8159], ["S", "2i", 0.2318, 0.8939, 0.8714]], "relaxed_in": "r²SCAN+rVV10", "starting_structure": "a measured one from the Crystallography Open Database"}, "ground_state": {"method": "r²SCAN+rVV10", "program": "our DFT code", "energy_above_hull_meV_per_atom": 225, "magnetic_order": "none"}, "notes_on_the_results": {"notes": ["The remaining notes are on the crystal's structure and ground state.", "Its volume ends 6% smaller than in the measured structure from which it began. The calculation leaves out thermal and zero-point expansion."]}, "run_times": {"this_property": ["Our DFT code, r²SCAN+rVV10 single point with Bader charges (70 atoms, 64 k-points): 57 s on 16 vCPUs (AMD EPYC)."]}}